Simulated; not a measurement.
{"formula": "YFeSi2", "space_group": "P2_1/m", "property": "orbital make-up of the electronic states", "method": {"name": "r²SCAN, with Löwdin's projections of the states", "program": "our DFT code", "known_error": "In our tests on 61 crystals, our DFT code and VASP agreed within 0.05 eV on a centre and 1 point on a share nine times in ten, but another choice of orbitals often changes a share by 10 to 60% of itself, and typically moves a centre by 0.1 eV, or by 0.3 for an early metal's d and 0.7 for a metal's p."}, "notes": ["Our DFT code projects the states on free atoms' orbitals, made orthogonal by Löwdin's method, and our own script averages over energy, so counts and shares are approximate.", "A shell's centre is the mean energy of the middle 80% of its filled states, over all its element's atoms, and its marks are the means around their 10% and 90% points. Its count includes its share of the bonds, so a formally empty shell has one too.", "Energies are from the Fermi level, and states are counted down to −12 eV, or −17 for Y 4d and Si 3p. A shell may have gaps between its marks, so its centre is a mean and needn't be a level. Weight in a distant band can pull a mark far out, and the centre too.", "Densities of states are of both spins, and are converged to about 5%, except beside narrow peaks and in dips. Those at the Fermi level are averaged over about 0.1 eV, so beside a steep edge they take in its tail.", "The rest of the states lies in shells that aren't named, such as most elements' outer s, or in no orbital, as between the atoms. Most metals' empty p shells aren't projected on, so their neighbours' counts and shares take in part of that weight.", "The d shell of Y is wide enough to take in part of the neighbours' states, so its weight in the filled states and at the Fermi level can be too high."], "caution": "The crystal's structure or ground state is in some doubt; see the notes after the results.", "values": {"filled_shells": {"Y 4d": {"electrons_per_atom": 2.3, "centre_eV": -2.78, "lower_mark_eV": -8.1, "upper_mark_eV": -0.5}, "Fe 3d": {"electrons_per_atom": 7.1, "centre_eV": -1.8, "lower_mark_eV": -3.9, "upper_mark_eV": -0.5}, "Si 3p": {"electrons_per_atom": 2.9, "centre_eV": -3.64, "lower_mark_eV": -7.4, "upper_mark_eV": -1.4}}, "states_at_the_fermi_level_per_eV_per_atom": 0.35, "mean_states_per_eV_per_atom_in_ranges_from_the_fermi_level": {"−1.5 to 0 eV": 0.83, "−0.3 to 0 eV": 0.47, "0 to 0.3 eV": 0.29, "0 to 1.5 eV": 0.45}, "shares_at_the_fermi_level_percent": {"Fe 3d": 45, "Y 4d": 26, "Si 3p": 19, "the rest": 9}, "states_at_the_fermi_level_per_eV_per_atom_of_its_element": {"Y 4d": 0.37, "Fe 3d": 0.64, "Si 3p": 0.14}}, "structure": {"cell": {"a": 4.259, "b": 3.958, "c": 7.946, "beta": 103.48}, "sites": [["Y", "2e", 0.1058, 0.25, 0.2076], ["Fe", "2e", 0.3848, 0.25, 0.6109], ["Si", "2e", 0.4558, 0.25, 0.9024], ["Si", "2e", 0.8274, 0.25, 0.505]], "relaxed_in": "r²SCAN", "starting_structure": "a calculated one, made by putting other elements into a structure from the Materials Project or the Crystallography Open Database and relaxing it with the learned potential PET-OMat"}, "ground_state": {"method": "r²SCAN", "program": "our DFT code", "energy_above_hull_meV_per_atom": 0, "magnetic_order": "antiferromagnetic"}, "notes_on_the_results": {"notes": ["Within 1.5 eV of the Fermi level the density of states, per eV and atom and averaged over about 0.1 eV, is highest (1.07) at −1.35 eV. Within 1.5 eV of the Fermi level it is lowest (0.27) at +0.25 eV.", "The remaining notes are on the crystal's structure and ground state.", "Learned potentials relaxed some other structures of this formula and put them higher, and DFT didn't calculate them, so one may still be lower.", "DFT often gives a metal weak moments that the real one lacks, so this one's may not be real.", "In its magnetic order, a distortion shifts atoms by up to 0.01 Å, which is averaged out in the structure that is given."]}, "run_times": {"this_property": ["Our DFT code, r²SCAN single point with density of states (32 atoms, 5×5×5 k-mesh, 648-point k-mesh for the density of states, spin-polarised): 5.8 min on 16 vCPUs (AMD EPYC)."]}}